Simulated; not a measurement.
{"formula": "Ba2Ni(BO3)2", "space_group": "C2/m", "property": "electronic permittivity and Born charges", "method": {"name": "HSE06 perturbation theory, with the ions held, on the structure from r²SCAN+U (U = 2.4 eV on Ni), in its magnetic order and averaged over that order's domains", "program": "dft", "known_error": "In our tests of HSE06 on 15 magnetic insulators, beside four in which it gave no value or didn't finish, the electronic permittivity was typically 6% from the measured one, and no crystal's mean error was much over 10%, except in two compounds of Eu, whose values were 20 and 51% too high."}, "notes": ["The indices and the reflectance, at normal incidence, hold well below the gap and above the vibrations, and the polarisability is by Clausius and Mossotti's relation. A single permittivity is a mean over directions, and the single index and the reflectance follow from the mean electronic permittivity. The principal indices are listed lowest first, and the birefringence is their spread.", "Tensors have x along a and y in the plane of a and b, and a Born tensor is that of the atom at its site's listed position, with a row for each direction of the field. An element's sites are numbered in the structure's order.", "The structure's stability wasn't tested in HSE06.", "The remaining notes are on the crystal's structure and ground state.", "In our tests on oxides of divalent Mn or Ni, the gap in r²SCAN with a U was mostly too narrow, by up to 1.8 eV.", "r²SCAN+U can choose the wrong magnetic order, or give one to a crystal that really has none."], "structure": {"cell": {"a": 9.321, "b": 5.301, "c": 6.242, "beta": 117.97}, "sites": [["Ba", "4i", 0.218, 0, 0.6741], ["Ni", "2a", 0, 0, 0], ["B", "4i", 0.4189, 0, 0.2271], ["O", "4i", 0.2631, 0, 0.2012], ["O", "8j", -0.002, 0.2741, 0.2409]], "relaxed_in": "r²SCAN+U (U = 2.4 eV on Ni)", "starting_structure": "a calculated one from the Open Quantum Materials Database"}, "values": {"electronic_permittivity": 3.4, "refractive_index": 1.84, "principal_refractive_indices": [1.76, 1.881, 1.886], "birefringence": 0.126, "reflectance_below_the_gap": 0.088, "electronic_polarisability_Å3_per_formula_unit": 14.4, "electronic_permittivity_tensor": [[3.54, 0, 0.02], [0, 3.56, 0], [0.02, 0, 3.1]], "born_charges_e": [{"site": "Ba", "mean": 2.79, "tensor": [[2.98, 0, 0.03], [0, 2.95, 0], [0.02, 0, 2.45]]}, {"site": "Ni", "mean": 2.28, "tensor": [[2.39, 0, -0.07], [0, 2.42, 0], [-0.04, 0, 2.02]]}, {"site": "B", "mean": 2.11, "tensor": [[2.87, 0, 0.25], [0, 2.91, 0], [0.21, 0, 0.55]]}, {"site": "O1", "mean": -2.0, "tensor": [[-2.79, 0, -0.17], [0, -1.89, 0], [-0.22, 0, -1.34]]}, {"site": "O2", "mean": -2.02, "tensor": [[-2.13, 0.37, -0.04], [0.37, -2.59, 0.02], [0.01, -0.04, -1.33]]}]}, "ground_state": {"method": "r²SCAN+U", "program": "dft", "energy_above_hull_meV_per_atom": 5, "magnetic_order": "antiferromagnetic"}, "run_times": {"this_property": ["HSE06 single point (22 atoms, 12 k-points, spin-polarised): 49 s on 16 vCPUs (Intel Xeon).", "HSE06 DFPT permittivity and Born charges with their ground state (22 atoms, 12 k-points, further k-points of its own for the field's response, spin-polarised): 6.8 min on 16 vCPUs (Intel Xeon).", "Together these used 2.0 vCPU-hours."]}}